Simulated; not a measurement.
{"material": "Pnma Co₂Si(100) on I-42m NiSi₃P₄(100)", "family": "metals on semiconductors and insulators", "design": {"substrate": "NiSi3P4", "film": "Co2Si", "fit": 1}, "method": "One abrupt interface between two stoichiometric slabs in vacuum, at 0 K, with the film strained to the substrate. Indices are on the axes of each space group's standard setting. Each crystal was relaxed beforehand in r²SCAN+rVV10 in VASP. The learned potential PET-MAD ranked its faces and endings, and with D3 chose the arrangement, and but for magnetic metals and some other magnets set the film's thinning and inner displacements and each slab's far face, which DFT holds as they are. r²SCAN+rVV10 in our DFT code (PAW, 480 eV, dipole correction) relaxed up to 6 Å on each side of the interface, and the same atoms of each slab alone, for up to three pairs of endings. The values are those of the pair with the highest work of separation less the cost of its two cuts, which is the potential's less what the bare slabs gain in DFT. Band edges are those of the unstrained bulk crystals in HSE06, plus any spin–orbit shift from r²SCAN in VASP, lined up by the atoms' potentials in each slab's middle, and followed to the interface along any field there.", "check_against_measurements": {"summary": "The barriers were compared with published measurements on 249 pairs, whatever face was measured and with a pair's two barriers related by its measured gap, and were 0.45 eV off for electrons and 0.53 for holes (root mean square), with the largest misses on wide gaps. Their differences between two substrates under one metal beat predicting none, though for electrons only narrowly without the gaps of over 5 eV, but those between two metals on one substrate didn't: they were 0.44 eV off against 0.38, though 70% of those measured at 0.2 eV or more had the right sign. The works were compared with those of 62 pairs, mostly from liquid drops on ceramics or glass and then raised by 28% (the median by which the solid metals' calculated surface energies exceed their liquids' measured surface tensions), and were 0.76 J/m² too high on average, most of all on nitrides, SiC and diamond, and their differences were worse than predicting none (1.04 against 0.54 J/m²). The dipole is unchecked. Where two metals' barriers were calculated to differ by 0.65 eV or more, the measured difference was typically a third of that, so a ranking of metals is the calculation's, and may not hold in real contacts. The 25 electron barriers that were calculated at 0.6 eV or less, with 1.5 eV or more for holes, were 0.5 eV too low on average. About a fifth of the library was added after this comparison: most of its magnets, ordered alloys and semimetals, every crystal of over 24 atoms, and those with Pr, Nd or a noble gas. Eleven electron barriers with those metals, seven of them Cr's, were then 0.77 eV off, or 0.43 without Cr on BN, which was 2.2 eV too low. Three more were stopped unfinished.", "properties": {"electron barrier": {"bar": "missed, with an error in a change of substrate of 0.63 eV, against a bar of 0.40 and 1.31 for predicting no change", "least_change_taken_as_resolved": "0.65 eV"}, "hole barrier": {"bar": "missed, with an error in a change of substrate of 0.80 eV, against a bar of 0.40 and 1.71 for predicting no change", "least_change_taken_as_resolved": "0.8 eV"}}, "failed": {"a barrier's change between two metals on one substrate": "an error of 0.44 eV, against a bar of 0.40 and 0.38 for predicting no change", "work of separation": "an error in a change of 1.04 J/m², against a bar of 0.45 and 0.54 for predicting no change"}}, "warnings": ["Co₂Si is taken to have no magnetic order, and so has no spin here, whether or not r²SCAN would give it a moment.", "Nothing tests how far the two crystals would react in time, or whether this interface could be grown. Other faces, endings or oxygen contents can give very different values."], "caution": "Some of these results are doubtful; see the notes after them.", "substrate": {"formula": "NiSi3P4", "space_group": "I-42m", "lattice_lengths_A": [5.155, 5.155, 10.338], "face": "(100)", "cells_in_the_ending": 1, "outer_planes_before_relaxing": "P₂, NiSi₃ at 1.3 Å, P₄ at 2.6 Å (the cut goes through a plane of P₄, and leaves it partly filled, with P₂)", "on_the_relaxed_bare_face": "each element's outermost atom lies at a depth of 0.0 Å for P, 0.9 Å for Si and 1.4 Å for Ni", "hse06_gap_eV": 0.91, "r2scan_rvv10_gap_without_spin_orbit_coupling_eV": 0.42, "spin_orbit_coupling_included": false, "bare_ionisation_energy_eV": 5.54, "bare_electron_affinity_eV": 4.63}, "film": {"formula": "Co2Si", "space_group": "Pnma", "lattice_lengths_A": [4.798, 3.659, 6.982], "face": "(100)", "cells_in_the_ending": 1, "outer_planes_before_relaxing": "Co, Co at 0.4 Å, CoSi at 1.1 Å, CoSi at 1.7 Å", "on_the_relaxed_bare_face": "each element's outermost atom lies at a depth of 0.0 Å for Co and 0.8 Å for Si", "note": "The lattice lengths are the unstrained crystal's, and the bare levels the strained film's.", "bare_work_function_eV": 4.05}, "fit": "4 cells of Co₂Si(100) on 2 of NiSi₃P₄(100), with [02-1] along [010], in 106.6 Å² and 264 atoms; the film is strained by +4.5% and −0.3% in the plane and −1.1% along its normal", "values": {"electron_barrier_eV": 0.35, "hole_barrier_eV": 0.57, "work_of_separation_J_per_m2": 3.97, "shortest_distance_across_A": 2.09, "interface_dipole_eV": -0.93}, "standard_errors": {}, "definitions": {"electron_barrier_eV": "The substrate's conduction edge less the Fermi level.", "hole_barrier_eV": "The Fermi level less the substrate's valence edge.", "work_of_separation_J_per_m2": "The energy to part the interface into two relaxed slabs, with the film still strained.", "shortest_distance_across_A": "The shortest distance between an atom of the substrate and one of the film.", "interface_dipole_eV": "How far joining raises the film's levels against the substrate's, from where a common vacuum level puts them."}, "search": ["the learned potential PET-MAD, with D3's dispersion, relaxed 126 placings of 6 pairs of endings, and has a work of separation of 4.22 J/m² for this one", "NiSi₃P₄ ends, before relaxing and in one cell of its face, in P₂, NiSi₃ at 1.3 Å, P₄ at 2.6 Å (the cut goes through a plane of P₄, and leaves it partly filled, with P₂)", "Co₂Si ends, before relaxing and in one cell of its face, in Co, Co at 0.4 Å, CoSi at 1.1 Å, CoSi at 1.7 Å"], "other_endings": ["in the same DFT with NiSi₃P₄ ending in another arrangement of the same planes, which ranks 0.22 J/m² behind: electron barrier 0.52 eV, hole barrier 0.40 eV, dipole −0.91 eV and work of separation 3.55 J/m², with a bare ionisation energy of 5.35 eV for NiSi₃P₄ and Co–P nearest across (its joined cell's furthest atom, of P, moved 1.33 Å; less sure, for charge in r²SCAN's own bands, states deep in a bare slab's gap, a rearranged joined cell and a rearranged bare slab)", "in the same DFT with NiSi₃P₄ ending in another arrangement of the same planes and Co₂Si ending in Co, CoSi at 0.7 Å, CoSi at 1.3 Å, Co at 2.0 Å, which ranks 0.65 J/m² behind: electron barrier 0.57 eV, hole barrier 0.34 eV, dipole −0.56 eV and work of separation 2.99 J/m², with a bare ionisation energy of 5.35 eV for NiSi₃P₄, a bare work function of 4.45 eV for Co₂Si and Co–P nearest across (its joined cell's furthest atom, of Si, moved 1.23 Å; less sure, for charge in r²SCAN's own bands, states deep in a bare slab's gap, a rearranged joined cell, a rearranged bare slab and the start of a reaction or of mixing)"], "bonding": "shortest distance across 2.09 Å (Co–P, the film's atom first); contacts within 1.17 times their covalent radii and 0.7 Å of both atoms' shortest: Co–P 19.7 per nm² at 2.09–2.48 Å, Co–Si 17.8 per nm² at 2.17–2.72 Å, Si–Si 0.9 per nm² at 2.36 Å, Co–Ni 6.6 per nm² at 2.41–2.77 Å, Si–Ni 0.9 per nm² at 2.45 Å, Si–P 0.9 per nm² at 2.49 Å", "structure": {"cell_A": [[10.31, 0.0, 0.0], [0.0, 10.338, 0.0], [0.0, 0.0, 48.0]], "symbols": "P P Ni Si Si Si P P P P Ni Si Si Si P P P P Ni Si Si Si P P P P Ni Si Si Si P P P P Ni Si Si Si P P P P Ni Si Si Si P P P P Ni Si Si Si P P P P Ni Si Si Si P P P P Ni Si Si Si P P P P Ni Si Si Si P P P P Ni Si Si Si P P P P Ni Si Si Si P P P P Ni Si Si Si P P P P Ni Si Si Si P P P P Ni Si Si Si P P P P Ni Si Si Si P P P P Ni Si Si Si P P P P Ni Si Si Si P P Co Si Si Co Co Co Co Si Si Co Co Co Co Si Si Co Co Co Co Si Si Co Co Co Co Si Si Co Co Co Co Si Si Co Co Co Co Si Si Co Co Co Co Si Si Co Co Co Co Si Si Co Co Co Co Si Si Co Co Co Co Si Si Co Co Co Co Si Si Co Co Co Co Si Si Co Co Co Co Si Si Co Co Co Co Si Si Co Co Co Co Si Si Co Co Co Co Si Si Co Co Co Co Si Si Co Co Co Co Si Si Co Co Co Co Si Si Co Co Co", "substrate_atoms": 144, "positions_from_the_learned_potential_A": [[0.66, 3.82, 7.11], [4.31, 2.11, 7.13], [9.79, 0.56, 8.62], [4.82, 5.4, 8.49], [2.99, 7.22, 8.06], [2.53, 2.88, 8.29], [3.95, 8.95, 9.4], [1.31, 1.27, 9.43], [3.64, 4.07, 9.89], [1.39, 6.36, 9.61], [2.43, 5.26, 11.18], [2.65, 10.29, 10.72], [10.2, 2.52, 10.76], [0.14, 7.8, 10.82], [1.21, 3.82, 12.14], [3.9, 6.49, 12.11], [1.3, 9.16, 12.18], [3.89, 1.19, 12.17], [0.0, 0.0, 13.43], [0.0, 5.17, 13.43], [2.58, 7.75, 13.43], [2.58, 2.58, 13.43], [3.91, 9.11, 14.67], [1.25, 1.23, 14.67], [3.82, 3.94, 14.76], [1.33, 6.4, 14.76], [2.58, 5.17, 16.0], [2.58, 0.0, 16.0], [5.15, 2.58, 16.0], [0.0, 7.75, 16.0], [1.33, 3.94, 17.25], [3.82, 6.4, 17.25], [1.25, 9.11, 17.34], [3.91, 1.23, 17.34], [0.0, 0.0, 18.58], [5.15, 5.17, 18.58], [2.58, 7.75, 18.58], [2.58, 2.58, 18.58], [3.91, 9.11, 19.83], [1.25, 1.23, 19.83], [3.82, 3.94, 19.91], [1.33, 6.4, 19.91], [2.58, 5.17, 21.16], [2.58, 0.0, 21.16], [0.0, 2.58, 21.16], [0.0, 7.75, 21.16], [1.33, 3.94, 22.4], [3.82, 6.4, 22.4], [1.25, 9.11, 22.49], [3.91, 1.23, 22.49], [0.0, 0.0, 23.74], [0.0, 5.17, 23.74], [2.58, 7.75, 23.74], [2.58, 2.58, 23.74], [3.91, 9.09, 24.96], [1.31, 1.19, 24.94], [3.69, 4.0, 25.05], [1.36, 6.4, 25.17], [2.12, 5.79, 27.3], [2.6, 10.3, 26.36], [0.17, 2.63, 26.22], [10.24, 7.71, 26.33], [1.24, 3.84, 27.81], [3.89, 6.98, 28.01], [1.11, 9.12, 27.6], [4.05, 1.19, 27.63], [9.76, 10.17, 28.46], [1.23, 6.79, 29.17], [3.54, 8.92, 29.16], [2.61, 2.46, 28.87], [1.15, 0.84, 29.26], [4.81, 4.14, 29.35], [5.82, 3.82, 7.11], [9.46, 2.11, 7.13], [4.63, 0.56, 8.62], [9.97, 5.4, 8.49], [8.15, 7.22, 8.06], [7.68, 2.88, 8.29], [9.11, 8.95, 9.4], [6.46, 1.27, 9.43], [8.79, 4.07, 9.89], [6.54, 6.36, 9.61], [7.59, 5.26, 11.18], [7.81, 10.29, 10.72], [5.05, 2.52, 10.76], [5.3, 7.8, 10.82], [6.37, 3.82, 12.14], [9.05, 6.49, 12.11], [6.46, 9.16, 12.18], [9.05, 1.19, 12.17], [5.15, 0.0, 13.43], [5.15, 5.17, 13.43], [7.73, 7.75, 13.43], [7.73, 2.58, 13.43], [9.06, 9.11, 14.67], [6.4, 1.23, 14.67], [8.98, 3.94, 14.76], [6.49, 6.4, 14.76], [7.73, 5.17, 16.0], [7.73, 0.0, 16.0], [10.31, 2.58, 16.0], [5.15, 7.75, 16.0], [6.49, 3.94, 17.25], [8.98, 6.4, 17.25], [6.4, 9.11, 17.34], [9.06, 1.23, 17.34], [5.15, 0.0, 18.58], [10.31, 5.17, 18.58], [7.73, 7.75, 18.58], [7.73, 2.58, 18.58], [9.06, 9.11, 19.83], [6.4, 1.23, 19.83], [8.98, 3.94, 19.91], [6.49, 6.4, 19.91], [7.73, 5.17, 21.16], [7.73, 0.0, 21.16], [5.15, 2.58, 21.16], [5.15, 7.75, 21.16], [6.49, 3.94, 22.4], [8.98, 6.4, 22.4], [6.4, 9.11, 22.49], [9.06, 1.23, 22.49], [5.15, 0.0, 23.74], [5.15, 5.17, 23.74], [7.73, 7.75, 23.74], [7.73, 2.58, 23.74], [9.04, 9.11, 24.95], [6.34, 1.31, 24.89], [9.0, 3.95, 25.08], [6.52, 6.38, 25.09], [7.76, 5.14, 26.44], [7.68, 0.09, 26.18], [5.05, 2.63, 26.18], [5.14, 7.73, 26.31], [5.84, 4.35, 27.3], [8.92, 6.56, 27.75], [6.44, 9.11, 27.5], [8.95, 1.48, 27.38], [5.31, 10.28, 28.91], [7.05, 6.27, 29.54], [8.22, 8.48, 28.77], [7.72, 3.32, 28.0], [6.7, 1.81, 29.46], [9.16, 4.25, 29.47], [1.41, 6.91, 40.89], [10.11, 8.53, 40.84], [8.74, 2.16, 40.39], [0.16, 0.42, 40.26], [1.83, 9.08, 39.77], [8.08, 0.23, 39.41], [9.79, 8.85, 38.64], [1.19, 7.13, 38.63], [10.19, 0.7, 38.07], [8.51, 2.39, 38.02], [1.61, 9.3, 37.38], [8.33, 10.31, 36.99], [1.44, 6.89, 36.37], [10.05, 8.59, 36.24], [8.76, 2.13, 35.76], [0.15, 0.43, 35.65], [1.91, 9.01, 34.98], [8.04, 0.26, 34.65], [9.8, 8.84, 33.98], [1.18, 7.18, 33.82], [10.2, 0.68, 33.41], [8.51, 2.38, 33.34], [1.56, 9.3, 32.54], [8.33, 10.25, 32.31], [1.45, 6.93, 31.42], [9.98, 8.6, 31.38], [8.82, 2.09, 31.13], [0.09, 0.48, 31.01], [1.46, 9.03, 29.79], [7.95, 0.21, 29.97], [3.99, 9.5, 40.89], [2.37, 0.78, 40.84], [1.0, 4.74, 40.39], [2.73, 3.0, 40.26], [4.41, 1.32, 39.77], [0.35, 2.81, 39.41], [2.06, 1.1, 38.64], [3.77, 9.72, 38.63], [2.46, 3.28, 38.07], [0.77, 4.97, 38.02], [4.19, 1.55, 37.38], [0.6, 2.56, 36.99], [4.01, 9.48, 36.37], [2.32, 0.83, 36.24], [1.03, 4.72, 35.76], [2.72, 3.01, 35.65], [4.46, 1.23, 35.0], [0.31, 2.87, 34.65], [2.06, 1.09, 33.98], [3.7, 9.77, 33.74], [2.47, 3.29, 33.42], [0.78, 4.99, 33.29], [4.18, 1.52, 32.59], [0.62, 2.57, 32.31], [3.97, 9.48, 31.34], [2.3, 0.87, 31.58], [1.17, 4.74, 31.07], [2.72, 3.06, 31.02], [4.62, 2.05, 29.92], [0.43, 2.94, 29.89], [6.56, 1.75, 40.89], [4.95, 3.36, 40.84], [3.58, 7.32, 40.39], [5.31, 5.58, 40.26], [6.99, 3.91, 39.77], [2.93, 5.4, 39.41], [4.64, 3.68, 38.64], [6.35, 1.96, 38.63], [5.03, 5.87, 38.07], [3.35, 7.56, 38.02], [6.77, 4.13, 37.38], [3.18, 5.14, 36.99], [6.59, 1.72, 36.37], [4.9, 3.42, 36.24], [3.61, 7.3, 35.76], [5.3, 5.59, 35.65], [7.06, 3.83, 35.04], [2.88, 5.46, 34.63], [4.63, 3.68, 34.02], [6.32, 1.97, 33.93], [5.03, 5.87, 33.42], [3.33, 7.59, 33.28], [6.77, 4.08, 32.7], [3.19, 5.18, 32.27], [6.61, 1.69, 31.65], [4.87, 3.47, 31.74], [3.76, 7.17, 31.14], [5.4, 5.54, 30.97], [7.13, 3.88, 30.24], [3.14, 5.52, 29.68], [9.14, 4.33, 40.89], [7.53, 5.95, 40.84], [6.16, 9.91, 40.39], [7.89, 8.17, 40.26], [9.57, 6.49, 39.77], [5.51, 7.98, 39.41], [7.21, 6.27, 38.64], [8.93, 4.55, 38.63], [7.61, 8.45, 38.07], [5.93, 10.14, 38.02], [9.34, 6.72, 37.38], [5.75, 7.73, 36.99], [9.17, 4.31, 36.37], [7.47, 6.0, 36.24], [6.18, 9.89, 35.76], [7.88, 8.18, 35.65], [9.65, 6.44, 35.0], [5.45, 8.04, 34.63], [7.21, 6.26, 34.03], [8.92, 4.58, 33.93], [7.62, 8.42, 33.41], [5.9, 10.14, 33.3], [9.41, 6.77, 32.59], [5.75, 7.71, 32.28], [9.24, 4.29, 31.66], [7.52, 5.96, 31.82], [6.23, 9.69, 31.12], [7.83, 8.04, 30.92], [9.46, 6.3, 29.93], [5.48, 7.85, 29.73]], "relaxed_positions_A": [[0.66, 3.82, 7.11], [4.31, 2.11, 7.13], [9.79, 0.56, 8.62], [4.82, 5.4, 8.49], [2.99, 7.22, 8.06], [2.53, 2.88, 8.29], [3.95, 8.95, 9.4], [1.31, 1.27, 9.43], [3.64, 4.07, 9.89], [1.39, 6.36, 9.61], [2.43, 5.26, 11.18], [2.65, 10.29, 10.72], [10.2, 2.52, 10.76], [0.14, 7.8, 10.82], [1.21, 3.82, 12.14], [3.9, 6.49, 12.11], [1.3, 9.16, 12.18], [3.89, 1.19, 12.17], [0.0, 0.0, 13.43], [0.0, 5.17, 13.43], [2.58, 7.75, 13.43], [2.58, 2.58, 13.43], [3.91, 9.11, 14.67], [1.25, 1.23, 14.67], [3.82, 3.94, 14.76], [1.33, 6.4, 14.76], [2.58, 5.17, 16.0], [2.58, 0.0, 16.0], [5.15, 2.58, 16.0], [0.0, 7.75, 16.0], [1.33, 3.94, 17.25], [3.82, 6.4, 17.25], [1.25, 9.11, 17.34], [3.91, 1.23, 17.34], [0.0, 0.0, 18.58], [5.15, 5.17, 18.58], [2.58, 7.75, 18.58], [2.58, 2.58, 18.58], [3.91, 9.11, 19.83], [1.25, 1.23, 19.83], [3.82, 3.94, 19.91], [1.33, 6.4, 19.91], [2.58, 5.17, 21.16], [2.58, 0.0, 21.16], [0.0, 2.58, 21.16], [0.0, 7.75, 21.16], [1.33, 3.94, 22.4], [3.82, 6.4, 22.4], [1.25, 9.11, 22.49], [3.91, 1.23, 22.49], [0.0, 0.0, 23.74], [0.0, 5.17, 23.74], [2.58, 7.75, 23.74], [2.58, 2.58, 23.74], [3.91, 9.09, 24.97], [1.31, 1.17, 24.96], [3.69, 3.98, 25.06], [1.36, 6.4, 25.2], [2.16, 5.8, 27.38], [2.6, 10.29, 26.38], [0.17, 2.63, 26.22], [10.22, 7.72, 26.35], [1.22, 3.85, 27.82], [3.91, 7.02, 28.06], [1.09, 9.12, 27.65], [4.06, 1.18, 27.66], [9.78, 10.2, 28.53], [1.26, 6.82, 29.23], [3.58, 8.96, 29.21], [2.6, 2.48, 28.89], [1.15, 0.87, 29.3], [4.88, 4.18, 29.36], [5.82, 3.82, 7.11], [9.46, 2.11, 7.13], [4.63, 0.56, 8.62], [9.97, 5.4, 8.49], [8.15, 7.22, 8.06], [7.68, 2.88, 8.29], [9.11, 8.95, 9.4], [6.46, 1.27, 9.43], [8.79, 4.07, 9.89], [6.54, 6.36, 9.61], [7.59, 5.26, 11.18], [7.81, 10.29, 10.72], [5.05, 2.52, 10.76], [5.3, 7.8, 10.82], [6.37, 3.82, 12.14], [9.05, 6.49, 12.11], [6.46, 9.16, 12.18], [9.05, 1.19, 12.17], [5.15, 0.0, 13.43], [5.15, 5.17, 13.43], [7.73, 7.75, 13.43], [7.73, 2.58, 13.43], [9.06, 9.11, 14.67], [6.4, 1.23, 14.67], [8.98, 3.94, 14.76], [6.49, 6.4, 14.76], [7.73, 5.17, 16.0], [7.73, 0.0, 16.0], [10.31, 2.58, 16.0], [5.15, 7.75, 16.0], [6.49, 3.94, 17.25], [8.98, 6.4, 17.25], [6.4, 9.11, 17.34], [9.06, 1.23, 17.34], [5.15, 0.0, 18.58], [10.31, 5.17, 18.58], [7.73, 7.75, 18.58], [7.73, 2.58, 18.58], [9.06, 9.11, 19.83], [6.4, 1.23, 19.83], [8.98, 3.94, 19.91], [6.49, 6.4, 19.91], [7.73, 5.17, 21.16], [7.73, 0.0, 21.16], [5.15, 2.58, 21.16], [5.15, 7.75, 21.16], [6.49, 3.94, 22.4], [8.98, 6.4, 22.4], [6.4, 9.11, 22.49], [9.06, 1.23, 22.49], [5.15, 0.0, 23.74], [5.15, 5.17, 23.74], [7.73, 7.75, 23.74], [7.73, 2.58, 23.74], [9.04, 9.11, 24.97], [6.36, 1.28, 24.9], [9.0, 3.94, 25.08], [6.53, 6.38, 25.1], [7.76, 5.11, 26.46], [7.7, 0.09, 26.21], [5.07, 2.61, 26.2], [5.15, 7.75, 26.33], [5.8, 4.41, 27.28], [8.92, 6.53, 27.78], [6.48, 9.11, 27.56], [8.96, 1.49, 27.41], [5.36, 10.3, 28.95], [7.05, 6.3, 29.55], [8.31, 8.49, 28.82], [7.72, 3.36, 27.98], [6.71, 1.82, 29.43], [9.17, 4.28, 29.51], [1.39, 6.93, 40.94], [10.09, 8.55, 40.89], [8.72, 2.17, 40.44], [0.14, 0.43, 40.31], [1.81, 9.09, 39.82], [8.06, 0.24, 39.46], [9.77, 8.87, 38.69], [1.18, 7.15, 38.68], [10.17, 0.71, 38.12], [8.49, 2.4, 38.07], [1.59, 9.32, 37.43], [8.31, 10.33, 37.04], [1.42, 6.91, 36.42], [10.03, 8.6, 36.3], [8.74, 2.15, 35.81], [0.13, 0.44, 35.7], [1.9, 9.01, 35.03], [8.02, 0.28, 34.68], [9.79, 8.85, 34.03], [1.16, 7.18, 33.86], [10.19, 0.69, 33.45], [8.51, 2.39, 33.37], [1.54, 9.31, 32.59], [8.32, 10.25, 32.33], [1.44, 6.94, 31.48], [9.97, 8.63, 31.4], [8.8, 2.09, 31.15], [0.08, 0.5, 31.06], [1.51, 9.06, 29.85], [7.91, 0.22, 30.01], [3.97, 9.51, 40.94], [2.36, 0.8, 40.89], [0.98, 4.76, 40.44], [2.72, 3.02, 40.31], [4.39, 1.34, 39.82], [0.33, 2.83, 39.46], [2.04, 1.11, 38.69], [3.75, 9.73, 38.68], [2.44, 3.3, 38.12], [0.76, 4.99, 38.07], [4.17, 1.56, 37.43], [0.58, 2.58, 37.04], [4.0, 9.49, 36.42], [2.3, 0.85, 36.3], [1.01, 4.73, 35.81], [2.71, 3.03, 35.7], [4.46, 1.23, 35.05], [0.29, 2.88, 34.68], [2.06, 1.1, 34.03], [3.71, 9.76, 33.81], [2.46, 3.3, 33.46], [0.78, 5.0, 33.33], [4.16, 1.55, 32.65], [0.62, 2.58, 32.35], [3.96, 9.49, 31.43], [2.27, 0.88, 31.64], [1.18, 4.73, 31.11], [2.72, 3.04, 31.05], [4.62, 2.09, 29.89], [0.44, 2.97, 29.92], [6.55, 1.76, 40.94], [4.93, 3.38, 40.89], [3.56, 7.34, 40.44], [5.29, 5.6, 40.31], [6.97, 3.92, 39.82], [2.91, 5.41, 39.46], [4.62, 3.7, 38.69], [6.33, 1.98, 38.68], [5.02, 5.88, 38.12], [3.33, 7.57, 38.07], [6.75, 4.15, 37.43], [3.16, 5.16, 37.04], [6.57, 1.74, 36.42], [4.88, 3.43, 36.3], [3.59, 7.32, 35.81], [5.28, 5.61, 35.7], [7.05, 3.83, 35.08], [2.86, 5.46, 34.66], [4.63, 3.68, 34.07], [6.31, 1.97, 33.94], [5.02, 5.87, 33.46], [3.33, 7.58, 33.34], [6.75, 4.09, 32.73], [3.19, 5.17, 32.29], [6.59, 1.72, 31.65], [4.85, 3.48, 31.76], [3.74, 7.19, 31.18], [5.4, 5.57, 31.0], [7.13, 3.92, 30.24], [3.17, 5.58, 29.7], [9.12, 4.35, 40.94], [7.51, 5.96, 40.89], [6.14, 9.93, 40.44], [7.87, 8.19, 40.31], [9.55, 6.51, 39.82], [5.49, 8.0, 39.46], [7.19, 6.28, 38.69], [8.91, 4.56, 38.68], [7.59, 8.47, 38.12], [5.91, 10.16, 38.07], [9.32, 6.73, 37.43], [5.73, 7.74, 37.04], [9.15, 4.32, 36.42], [7.46, 6.02, 36.3], [6.17, 9.9, 35.81], [7.86, 8.2, 35.7], [9.65, 6.44, 35.05], [5.43, 8.05, 34.67], [7.21, 6.26, 34.07], [8.92, 4.58, 33.96], [7.61, 8.44, 33.46], [5.9, 10.14, 33.33], [9.39, 6.79, 32.63], [5.75, 7.7, 32.33], [9.25, 4.29, 31.7], [7.51, 5.95, 31.84], [6.23, 9.69, 31.16], [7.84, 8.04, 30.96], [9.49, 6.33, 29.97], [5.47, 7.86, 29.81]], "largest_force_eV_per_A": 0.018}, "notes_on_the_results": {"known_limit": "Against measurements of liquid metals on crystals with a gap, this method's works of separation did worse than predicting no change. They are those of ideal, clean faces, and can be many times the measured ones, above all on diamond, SiC and nitrides. Our DFT code often warns that a k-mesh, which is shifted off Γ, lacks the crystal's symmetry. For 107 bulk crystals with that warning, the HSE06 gaps were within 0.1 eV of VASP's. Its effect on the slabs is untested. ", "warnings": ["The slab of NiSi₃P₄ carries a field, by which its levels are put 0.22 eV lower at the interface than in its middle. The values are less sure for that.", "Alone, the slab of NiSi₃P₄ has states deep in its gap, as a face that isn't fully reconstructed does. Its bare levels, the dipole and the work may therefore be far from a real surface's, and so may the line-up where the crystals hardly bond.", "The joined cell has rearranged, moving an atom of Si in NiSi₃P₄ by 2.3 Å, and another search could end elsewhere.", "The crystals have begun to react or mix, and the values include that. These atoms have lost at least half of their shortest bonds to their own crystal, and are bonded to the other: 2 Si of NiSi₃P₄ (from P to Co) and 2 P of NiSi₃P₄ (from Si to Co).", "Co₂Si relaxed to a volume 6% under that of the measured structure from which it started."]}, "run_times": ["structure search with the learned potential PET-MAD and D3 (264 atoms): 1,477 s on 16 vCPUs (AMD EPYC).", "r²SCAN+rVV10 potentials and edges of a bulk crystal in our DFT code (8 atoms): 7 s on 16 vCPUs (Intel Xeon).", "HSE06 band edges of a bulk crystal in our DFT code (8 atoms): 8 s on 16 vCPUs (AMD EPYC).", "r²SCAN+rVV10 relaxation of a slab in our DFT code, 7 runs (120 to 264 atoms): 230 to 1,495 s each on 16 vCPUs (AMD EPYC).", "r²SCAN+rVV10 single point of a slab in our DFT code, 3 runs (264 atoms): 509 to 558 s each on 60 vCPUs (AMD EPYC, Intel Xeon).", "r²SCAN+rVV10 single point of a slab in our DFT code, 4 runs (120 to 144 atoms): 189 to 273 s each on 16 vCPUs (AMD EPYC, Intel Xeon)."]}